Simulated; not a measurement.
{"formula": "Tb3Cu3Sb4", "space_group": "I-43d", "property": "point defect", "of": {"defect": "O on Sb's site"}, "method": {"name": "r²SCAN supercell at one k-point, searched from several starting structures in PBEsol, corrected for its size, and set against HSE06's band edges", "program": "VASP 6.6.1, with our DFT code for the band edges and the permittivity, and pydefect 0.10.1 for the correction"}, "notes": ["Charges from +1 to −3 were calculated, in a supercell of 60 atoms whose images lie 9.6 Å apart. There, at one mean-value k-point, away from Γ, VASP relaxed 21 defect structures with PBEsol, and then, with r²SCAN, the best at each charge that the defect held. A relaxation stops, often at its first step in the second functional, once it is predicted to gain under 4 meV more in the first or 8 meV in the second, and that gain is counted. One that runs out of steps may have up to 50 meV left. The size correction (after Kumagai and Oba) uses a static permittivity of 27, from our DFT code's perturbation theory with r²SCAN. That functional gives this crystal a direct gap of only 0.46 eV, so the permittivity is a rough one, from a coarse k-mesh that avoids the points of high symmetry.", "The competing phases have Tb only as trivalent, so a real phase with another valence could raise the defect's least cost.", "O₂ is taken as no richer than at 1000 K and 1 bar, and all else is at 0 K.", "The remaining notes are on the crystal's structure and ground state.", "Tb is calculated as trivalent, with its 4f electrons held in the core, so their moment and levels are left out. Its PAW file is pslibrary's, regenerated with an added f projector that was set by agreement with VASP.", "With spin–orbit coupling a gap in r²SCAN is usually too narrow, so it needn't be nearer the real one than the gap without.", "The ground state's values with spin–orbit coupling are our DFT code's without it, plus the changes that VASP finds in r²SCAN, since our DFT code can't add it with our PAW files that hold 4f electrons in the core."], "caution": "Some of these results are doubtful; see the notes after them.", "structure": {"cell": {"a": 9.564}, "sites": [["Tb", "12a", 0.375, 0, 0.25], ["Cu", "12b", 0.875, 0, 0.25], ["Sb", "16c", 0.0787, 0.0787, 0.0787]], "relaxed_in": "r²SCAN", "starting_structure": "a calculated one from the Materials Project"}, "values": {"host_band_gap_eV": 0.58, "stable_charges": [1, 0], "transition_levels": [{"charges": "+1/0", "above_valence_band_eV": 0.2, "below_conduction_band_eV": 0.38}], "formation_energy_with_fermi_level_at_valence_band_top_eV": {"+1": 3.77, "0": 3.97, "-1": 4.67, "-2": 5.38, "-3": 6.38}, "formation_energy_with_fermi_level_in_mid_gap_eV": 3.97, "growth_for_these_energies": {"favours_the_defect": "most", "chemical_potentials_from_elements_at_0_K_eV": {"O": -4.74, "Sb": -0.12}, "in_equilibrium_with": ["elemental Cu", "solid TbSb from the Materials Project", "solid Tb₂SbO₂ from the Materials Project"]}, "unpaired_electrons": {"+1": 0, "0": 1}, "capture_of_a_carrier": {"charge_before": 1, "captures": "electron", "zero_phonon_line_eV": 0.38, "relaxation_energy_eV": 0.51, "mean_phonon_energy_meV": 5, "huang_rhys_factor": 94.5, "classical_barrier_to_nonradiative_capture_eV": 0.01, "emission_peak_if_radiative_eV": null, "emission_width_at_300_K_eV": null}}, "ground_state": {"method": "r²SCAN", "program": "our DFT code", "energy_above_hull_meV_per_atom": 0, "magnetic_order_without_4f_moments": "none"}, "notes_on_the_results": {"notes": ["Aligned by the mean electrostatic potential, HSE06's valence-band top lies 0.16 eV below r²SCAN's, and its conduction-band bottom 0.01 eV above r²SCAN's, whose gap is 0.41 eV with the supercell's settings. These values leave out spin–orbit coupling, which narrows the ground state's gap by 0.10 eV. The 4f electrons of Tb are held in the core, so any band edge, level or trapping that they would bring is left out. Unless it is said below, a deep level stays put while those edges move, so its depth changes by that edge's shift.", "No negative state was found to be stable in the gap (though the crossing (0/−1) lies only 0.12 eV inside the conduction band).", "At a charge of +1, it has 3 Tb at 2.26 to 2.33 Å, where Sb had 3 Cu at 2.65 Å and 6 Tb at 3.26 to 3.36 Å (of which 3 Tb are now 4.38 to 4.41 Å away and 3 Cu are now 2.88 to 2.98 Å away), and lies 1.2 Å off the site. At a charge of 0, with one unpaired electron and 57% of the atoms' spin on five Tb, one Cu and one O, it has 1 Cu at 1.98 Å and 2 Tb at 2.12 to 2.16 Å, where Sb had 3 Cu at 2.65 Å and 6 Tb at 3.26 to 3.36 Å (of which 4 Tb are now 3.67 to 4.66 Å away and 2 Cu are now 3.29 to 3.43 Å away), and lies 1.3 Å off the site.", "At a charge of −3 it or the atoms near it can rearrange, but the best such structure that was found misses being stable by 0.68 eV where it comes nearest: it has 1 Cu at 1.99 Å and 3 Tb at 2.17 to 2.29 Å, where Sb had 3 Cu at 2.65 Å and 6 Tb at 3.26 to 3.36 Å (of which 3 Tb are now 3.98 to 4.47 Å away and 2 Cu are now 3.33 to 3.69 Å away), and lies 1.4 Å off the site, and 2 Tb atoms have moved 0.7 Å towards the defect's site.", "At a charge of +1 the defect can capture an electron from the conduction-band bottom, which frees 0.38 eV. The atoms then move, by 8.6 amu^½ Å in mass-weighted distance, and give 0.51 eV to phonons, which is more than that, so it gives off no light. By the forces that set off that motion, the phonons' mean energy is 5 meV, and so the Huang–Rhys factor is 94. The two states' parabolas cross 0.01 eV up, which is the classical barrier to capture without light. Any error in HSE06's gap passes into these energies. Stiff modes rule the phonons' mean energy, so the Huang–Rhys factor is a lower bound. In our tests in GaN, this method's emission peaks were 0.15 to 0.9 eV too low.", "At a charge of −1 and −2, where it isn't stable, the last carriers may be the band's own, which only so small a cell holds near the defect. Only the nearest neighbours are listed, so longer bonds may be left out.", "The remaining notes are on the crystal's structure and ground state.", "The ground state's band edges weren't searched for again with spin–orbit coupling, so its gap with that may be too wide.", "Without spin–orbit coupling, a narrow gap in r²SCAN of a compound of Sb, Te, Hg or Tl can be too wide as well as too narrow."], "on_the_method": {"known_error": "Twenty donors' levels were 0.15 eV from measured ones on average, but the seven deeper than 0.1 eV were 0.4 off and the worst 1.4; formation energies were 0.5 eV off for Schottky and Frenkel pairs, nearly all in halides, and a like calculation of neutral oxygen vacancies was 0.8 eV off."}}, "run_times": {"this_property": ["Our DFT code, r²SCAN single point (20 atoms, 3×3×3 k-mesh): 27 s on 4 vCPUs (Intel Xeon).", "Our DFT code, HSE06 single point with band energies (20 atoms, 32 k-points, bands at 1 k-point): 5.8 min on 16 vCPUs (Intel Xeon).", "Our DFT code, r²SCAN single point with band energies (20 atoms, 4×4×4 k-mesh, bands at 4 k-points): 62 s on 4 vCPUs (Intel Xeon).", "Our DFT code, r²SCAN DFPT permittivity and Born charges with their ground state (20 atoms, 3×3×3 k-mesh): 4.4 min on 16 vCPUs (AMD EPYC).", "Our DFT code, r²SCAN DFPT Γ-point phonons with their ground state (20 atoms, 3×3×3 k-mesh): 13 min on 16 vCPUs (AMD EPYC).", "pydefect, finite-size charge corrections, 24 runs: 2 to 3 s each on 4 vCPUs, summing to 50 s.", "Its runs, timed or not, include those on the perfect crystal, and any on an element, but not those behind its hull of competing phases."]}}